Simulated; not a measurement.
{"formula": "NbRuSb", "space_group": "F-43m", "property": "point defect", "of": {"defect": "Se on Sb's site"}, "method": {"name": "HSE06 supercell at one k-point, with the atoms held where r²SCAN left them after a search in PBEsol, and corrected for its size", "program": "VASP 6.6.1, with our DFT code for the band gap and the permittivities, and pydefect 0.10.1 for the correction", "known_error": "Twenty donors' levels were 0.13 eV from measured ones on average, but the eight deeper than 0.1 eV were 0.3 off and the worst 1.2."}, "notes": ["Charges from +1 to −1 were calculated, in a supercell of 48 atoms whose images lie 10.7 Å apart. There, at one mean-value k-point, away from Γ, VASP relaxed eight defect structures with PBEsol, and then, with r²SCAN, the best at each charge that the defect held. A relaxation stops, often at its first step in the second functional, once it is predicted to gain under 4 meV more in the first or 8 meV in the second, and that gain is counted. One that runs out of steps may have up to 50 meV left. The size correction (after Kumagai and Oba) uses a static permittivity of 35.", "Only the nearest neighbours are listed, so longer bonds may be left out.", "A shallow level's depth isn't the hybrid's own, since the model takes its mass and permittivity from the study in r²SCAN."], "caution": "Some of these results are doubtful; see the notes after them.", "structure": {"cell": {"a": 6.162}, "sites": [["Nb", "4a", 0, 0, 0], ["Ru", "4c", 0.25, 0.25, 0.25], ["Sb", "4b", 0.5, 0.5, 0.5]], "relaxed_in": "r²SCAN", "starting_structure": "a calculated one from the Materials Project"}, "values": {"host_band_gap_eV": 1.02, "stable_charges": [1, 0], "further_charges_may_be_stable": true, "transition_levels": [{"charges": "+1/0", "above_valence_band_eV": 1.02, "below_conduction_band_eV": 0.0, "kind": "shallow donor"}]}, "ground_state": {"method": "r²SCAN", "program": "our DFT code", "energy_above_hull_meV_per_atom": 0, "magnetic_order": "none"}, "notes_on_the_results": {"notes": ["VASP then ran HSE06 on two of the defect's structures and on the perfect cell, with the atoms held. Those are the states that were stable in r²SCAN or might become so, and the hybrid hasn't tested any other charge. The valence-band top is the perfect cell's highest level, moved by r²SCAN's step from its k-point to the true top, and the gap of 1.0 eV is HSE06's by our DFT code. These values leave out spin–orbit coupling, which narrows the ground state's gap by 0.02 eV.", "As the Fermi level rises through the gap, the defect's charge goes from +1 to 0. (+1/0) is shallow: no deeper state of its electron was found, and a hydrogen-like model with a calculated band mass of 0.31 free-electron masses binds it by under 0.01 eV. No negative state was found to be stable in the gap.", "Counting from the valence-band top, the study from r²SCAN's energies, in the same gap, has (+1/0) shallow, under 0.01 eV from the conduction-band bottom by a hydrogen-like model.", "At a charge of +1, it has 4 Ru at 2.59 Å and 6 Nb at 3.07 Å, where Sb had 4 Ru at 2.67 Å and 6 Nb at 3.08 Å.", "In HSE06 some of the charge is in a band at a charge of 0, so that state is left out.", "This method can miss carriers that trap themselves on low-spin Co in its oxides, so it may miss one on Ru here, and a shallow level may in truth be deep. At a charge of −1 the extra electrons spread widely from each of the search's usual starting structures that settled in PBEsol, whose conduction band lies too low. So four distorted starting structures were relaxed again at a k-point where that band lies 0.77 eV higher. None gave a settled structure with those electrons localised in the gap. A DX centre isn't ruled out.", "These further numbers aren't settled. A state at a charge of 0 isn't counted, since some of the charge is in a band. If it is counted, then by HSE06's own states, at +1 and 0, (+1/0) lies 0.27 eV inside the conduction band. The energy of so spread an electron depends on the cell. At its one k-point, the perfect crystal's lowest empty level lies 0.47 eV above the conduction-band bottom, and the electron gains up to 0.14 eV by exchange with itself.", "The remaining notes are on the crystal's structure and ground state.", "Without spin–orbit coupling, a narrow gap in r²SCAN of a compound of Sb, Te, Hg or Tl can be too wide as well as too narrow."]}, "run_times": {"this_property": ["Our DFT code, r²SCAN single point (3 atoms, 6×6×6 k-mesh): 6 s on 4 vCPUs (AMD EPYC).", "Our DFT code, HSE06 single point with band energies (3 atoms, 6×6×6 k-mesh, bands at 3 k-points): 20 s on 16 vCPUs (AMD EPYC).", "Our DFT code, r²SCAN single point with band energies (3 atoms, 7×7×7 k-mesh, bands at 4 k-points): 5 s on 4 vCPUs (AMD EPYC).", "Our DFT code, r²SCAN DFPT Γ-point phonons, permittivity and Born charges with their ground state (3 atoms, 6×6×6 k-mesh, further k-points of its own for the field's response): 14 s on 4 vCPUs (AMD EPYC).", "pydefect, finite-size charge corrections, 8 runs: 2 s each on 4 vCPUs (Intel Xeon), summing to 16 s.", "Its runs, timed or not, include those on the perfect crystal, and the semilocal search for the defect's structures."]}}